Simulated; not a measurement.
{"material": "amorphous SiO₂/largely crystalline HfO₂ with an oxide layer of 75% Sn and 25% Mo", "family": "dipole layers between amorphous silica and largely crystalline hafnia", "design": {"dopant": "Sn", "codopant": "Mo", "share": 25}, "added_cations_1e14_per_cm2": {"Mo": 1.81, "Sn": 5.44}, "method": "Learned potentials made this structure. NEP89 quenched the two films, and PET-MAD relaxed them, and then, with every mass set to 25 u, melted the middle of the stack at 5000 K, held it at 3200 K for 4.5 ps, cooled it to 1400 K in 9 ps and then to 100 K, and relaxed it. r²SCAN at 500 eV (PAW, Γ point, dipole correction) then relaxed it for up to 12 steps, towards 0.12 eV/Å. Atoms tagged 0 stayed where the potentials put them, and those tagged 2 moved as one body. The undoped stacks' and crystalline oxides' values were calculated beforehand in the DFT code, with the same PAW files. A threshold shift is the vacuum step of a blank, which is the same stack with a layer of HfO₂, less this stack's.", "check_against_measurements": "This method missed its check: for six elements, differences between mean shifts were 0.32 V off, where 0.25 was allowed and predicting no change gives 0.44. That supports a large change's direction, and not its size. The other quantities are unchecked. No measured shift was compared for Mo. No measured shift was compared for Sn.", "limits": "There is no silicon channel, gate metal or fixed charge, and the layer was put at the interface by hand. The potentials have no explicit long-range electrostatics. PET-MAD's energies favour large dipoles more than r²SCAN's do, so it probably exaggerates differences between layers. The slab's free faces can set its gap. The melt's height is fixed by an assumed volume for each oxide, which the added thickness mostly repeats.", "note": "This is one small glass. Its step scatters from glass to glass by 0.6 to 1.2 V, depending on the layer, so only the mean of many is a prediction. A state's shares are as the DFT code divides it among the atoms, and another division would give other shares.", "zero_of_the_shifts": "The blank only adds HfO₂ to HfO₂, which should shift nothing, yet its vacuum step lies 0.26 ± 0.05 V from that of the stack with no layer, for an unknown cause. So the zero of these shifts is unsure by about that much, and those from the blank were mostly more negative than the measured ones. This layer's mean shift is negative from the blank and positive from the stack with no layer, so the calculation doesn't show which way it moves a threshold.", "threshold_shift_of_all_cells_V": {"mean": -0.128, "standard_error": 0.074, "cells": 120, "mean_from_the_stack_with_no_layer": 0.146}, "r2SCAN": {"vacuum_step_hafnia_less_silica_eV": -1.798, "slab_gap_eV": 2.264, "highest_filled_state_shares": {"O": 0.95, "Si": 0.0, "Hf": 0.04, "Sn": 0.01, "Mo": 0.0}, "lowest_empty_state_shares": {"O": 0.47, "Si": 0.0, "Hf": 0.04, "Sn": 0.18, "Mo": 0.31}, "threshold_shift_V": -0.043, "largest_force_left_eV_per_angstrom": 0.09, "dopants": {"Mo": {"effective_coordination_number": 3.9, "oxygen_bond_angstrom": 1.796, "share_of_its_oxygens_on_Si": 0.0, "share_of_its_oxygens_on_Hf": 0.62}, "Sn": {"effective_coordination_number": 4.74, "oxygen_bond_angstrom": 2.025, "share_of_its_oxygens_on_Si": 0.23, "share_of_its_oxygens_on_Hf": 0.5}}, "Si_O_Si_bridges": 45, "oxygens_on_one_Si": 6, "O_O_bonds": 0}, "structure_from_the_learned_potentials": {"cell_angstrom": [10.5, 10.5, 30.0], "elements": "O Si O Si O O Si Si O Si O Si O O O O Si O O O O Si Si O O O Si O O O O O Si O O O O Si O O O O Si O O Si Si Si O O O Si O O Si O O O O O O Si Si O O O O O Si Si Si Si O Hf O O Hf O O O Hf Hf O O O Hf O Hf O Hf O O Hf O O O O Hf O O O O O Hf Hf O O Hf Hf O O Hf Hf O Hf O O Hf O O O O O O O O Hf O Hf O Hf O O O O O O Hf O O O Hf Hf Hf Sn Sn O O O O O Mo Sn O O O O O O O O Sn O O Sn Mo Sn O O O", "tags": "00111000011111000101011110011001010101110110101111110011011000000000001111222222211212111121222212111111212122222222212111122221112212121111211111111111111111111111111111", "positions_angstrom": [[10.264, 2.8, 5.555], [2.263, 7.018, 7.099], [2.534, 4.702, 12.881], [8.088, 2.167, 11.171], [3.657, 8.893, 10.368], [3.798, 2.827, 8.344], [10.419, 5.594, 7.595], [8.931, 3.667, 6.064], [3.517, 6.931, 6.096], [6.404, 9.036, 12.004], [4.155, 3.72, 10.964], [3.128, 3.095, 9.8], [7.12, 5.765, 12.7], [6.86, 9.854, 10.692], [2.628, 7.058, 8.68], [5.298, 7.05, 7.92], [6.586, 6.3, 8.512], [8.347, 1.017, 12.302], [7.691, 7.498, 8.577], [8.722, 6.696, 10.788], [1.378, 5.684, 6.916], [8.11, 0.117, 13.639], [3.946, 10.077, 11.43], [9.298, 2.48, 10.113], [0.375, 0.216, 11.052], [4.754, 1.205, 6.403], [3.985, 2.627, 6.74], [6.914, 1.809, 10.076], [8.791, 7.229, 16.065], [5.816, 10.239, 8.373], [1.142, 0.468, 6.185], [4.989, 9.588, 12.558], [9.658, 3.0, 8.625], [2.679, 0.136, 12.228], [2.437, 2.69, 6.191], [1.118, 2.127, 12.774], [10.167, 6.987, 8.371], [7.177, 6.347, 11.231], [2.112, 4.386, 10.046], [4.634, 0.737, 10.521], [7.506, 3.908, 5.277], [1.216, 8.195, 10.595], [6.073, 0.446, 9.825], [3.308, 9.922, 7.495], [8.887, 4.743, 14.265], [5.055, 7.336, 6.333], [0.42, 9.496, 10.007], [9.047, 7.526, 9.422], [6.508, 5.576, 9.963], [7.827, 3.45, 12.108], [9.397, 9.045, 9.786], [3.014, 4.885, 11.349], [1.452, 8.335, 6.591], [1.031, 9.946, 8.591], [2.686, 7.621, 10.187], [2.253, 1.832, 10.298], [5.306, 8.948, 6.109], [3.243, 6.469, 11.171], [6.18, 7.584, 11.416], [5.923, 6.235, 5.467], [10.247, 4.506, 8.777], [1.723, 9.815, 7.17], [6.281, 4.722, 6.038], [6.855, 5.044, 7.528], [4.933, 3.802, 6.11], [8.547, 2.899, 7.446], [9.44, 5.187, 6.373], [0.447, 2.175, 8.04], [0.943, 2.064, 6.47], [4.836, 10.209, 7.068], [1.573, 1.142, 11.591], [7.576, 4.401, 13.412], [2.442, 0.266, 18.697], [0.652, 9.058, 19.115], [0.654, 6.393, 24.659], [0.649, 8.835, 24.721], [9.404, 2.447, 24.298], [2.4, 6.442, 22.701], [4.15, 6.392, 24.658], [2.401, 1.195, 22.717], [2.4, 7.688, 24.29], [0.313, 4.066, 19.299], [0.57, 9.31, 17.102], [9.4, 9.167, 22.908], [5.928, 5.271, 19.085], [5.903, 2.447, 24.298], [3.959, 2.48, 20.57], [5.77, 1.202, 20.546], [0.982, 2.464, 18.104], [5.933, 6.677, 20.585], [5.898, 6.446, 22.7], [3.65, 2.713, 17.908], [0.653, 5.029, 23.183], [2.401, 3.913, 22.901], [7.652, 8.835, 24.723], [0.652, 3.591, 24.717], [0.737, 7.747, 20.697], [9.401, 7.691, 24.291], [3.675, 2.893, 15.209], [4.152, 0.029, 21.066], [6.272, 2.924, 19.722], [9.07, 5.333, 19.074], [4.043, 5.314, 16.899], [9.297, 6.648, 20.593], [4.151, 10.281, 23.199], [0.772, 10.422, 20.974], [9.404, 6.443, 22.704], [2.483, 6.643, 20.517], [7.652, 10.283, 23.201], [5.903, 3.917, 22.904], [7.652, 1.149, 24.676], [2.402, 2.444, 24.299], [0.651, 10.281, 23.199], [9.405, 3.913, 22.899], [7.655, 5.029, 23.18], [0.655, 1.148, 24.675], [4.149, 8.833, 24.719], [9.633, 1.313, 20.62], [4.152, 1.147, 24.674], [8.984, 3.779, 16.901], [4.222, 5.197, 21.091], [7.643, 0.273, 20.988], [0.85, 2.494, 20.683], [5.902, 9.171, 22.911], [7.655, 3.592, 24.713], [5.902, 1.199, 22.717], [5.9, 7.689, 24.29], [0.56, 5.164, 17.568], [7.783, 9.336, 19.28], [9.507, 10.471, 19.167], [4.151, 5.029, 23.182], [2.4, 9.168, 22.908], [7.633, 5.426, 21.148], [9.402, 1.194, 22.718], [2.124, 7.566, 18.559], [7.65, 6.394, 24.654], [7.558, 7.992, 20.782], [2.443, 1.183, 20.65], [6.487, 7.696, 18.489], [4.46, 0.489, 16.616], [4.151, 3.59, 24.715], [7.58, 4.03, 18.533], [9.47, 9.317, 16.097], [4.347, 4.074, 19.413], [5.216, 4.042, 15.852], [2.222, 6.156, 17.136], [6.284, 3.894, 14.248], [4.183, 7.642, 20.488], [6.372, 0.327, 18.722], [1.692, 1.205, 15.931], [0.482, 5.242, 20.984], [2.969, 1.242, 17.206], [9.966, 5.353, 15.804], [8.943, 0.866, 16.672], [5.794, 7.711, 15.67], [7.046, 0.767, 14.711], [6.846, 5.438, 16.766], [7.5, 9.173, 13.163], [1.13, 6.504, 15.465], [2.482, 4.991, 19.202], [9.517, 10.176, 14.333], [10.313, 2.267, 16.559], [9.012, 2.845, 19.513], [9.385, 8.023, 18.956], [6.734, 0.814, 16.693], [6.966, 7.254, 16.774], [2.123, 3.196, 14.053], [0.608, 3.594, 15.256], [7.612, 9.335, 17.002], [6.346, 2.807, 17.025]]}, "structure_after_r2SCAN": {"cell_angstrom": [10.5, 10.5, 30.0], "elements": "O Si O Si O O Si Si O Si O Si O O O O Si O O O O Si Si O O O Si O O O O O Si O O O O Si O O O O Si O O Si Si Si O O O Si O O Si O O O O O O Si Si O O O O O Si Si Si Si O Hf O O Hf O O O Hf Hf O O O Hf O Hf O Hf O O Hf O O O O Hf O O O O O Hf Hf O O Hf Hf O O Hf Hf O Hf O O Hf O O O O O O O O Hf O Hf O Hf O O O O O O Hf O O O Hf Hf Hf Sn Sn O O O O O Mo Sn O O O O O O O O Sn O O Sn Mo Sn O O O", "tags": "00111000011111000101011110011001010101110110101111110011011000000000001111222222211212111121222212111111212122222222212111122221112212121111211111111111111111111111111111", "positions_angstrom": [[10.264, 2.8, 5.555], [2.263, 7.018, 7.099], [2.676, 4.666, 12.879], [8.179, 2.103, 11.112], [3.71, 8.867, 10.388], [3.798, 2.827, 8.344], [10.419, 5.594, 7.595], [8.931, 3.667, 6.064], [3.517, 6.931, 6.096], [6.464, 8.974, 11.986], [4.2, 3.693, 10.926], [3.144, 3.062, 9.797], [7.195, 5.677, 12.697], [6.885, 9.782, 10.659], [2.628, 7.058, 8.68], [5.298, 7.05, 7.92], [6.586, 6.3, 8.512], [8.439, 0.961, 12.232], [7.691, 7.498, 8.577], [8.73, 6.683, 10.782], [1.378, 5.684, 6.916], [8.297, -0.005, 13.517], [4.021, 10.043, 11.452], [9.385, 2.377, 10.07], [0.426, 0.169, 11.066], [4.754, 1.205, 6.403], [3.985, 2.627, 6.74], [6.976, 1.758, 10.057], [9.112, 7.082, 15.889], [5.816, 10.239, 8.373], [1.142, 0.468, 6.185], [5.079, 9.566, 12.576], [9.658, 3.0, 8.625], [2.751, 0.107, 12.239], [2.437, 2.69, 6.191], [1.208, 2.1, 12.724], [10.167, 6.987, 8.371], [7.2, 6.3, 11.237], [2.114, 4.334, 10.074], [4.701, 0.713, 10.559], [7.506, 3.908, 5.277], [1.251, 8.179, 10.598], [6.112, 0.409, 9.822], [3.308, 9.922, 7.495], [9.184, 4.723, 14.079], [5.055, 7.336, 6.333], [0.442, 9.467, 10.003], [9.05, 7.518, 9.419], [6.519, 5.562, 9.958], [8.033, 3.441, 11.977], [9.415, 9.027, 9.803], [3.068, 4.858, 11.324], [1.452, 8.335, 6.591], [1.031, 9.946, 8.591], [2.719, 7.612, 10.184], [2.316, 1.762, 10.267], [5.306, 8.948, 6.109], [3.273, 6.441, 11.145], [6.177, 7.511, 11.463], [5.923, 6.235, 5.467], [10.247, 4.506, 8.777], [1.723, 9.815, 7.17], [6.281, 4.722, 6.038], [6.855, 5.044, 7.528], [4.933, 3.802, 6.11], [8.547, 2.899, 7.446], [9.44, 5.187, 6.373], [0.447, 2.175, 8.04], [0.943, 2.064, 6.47], [4.836, 10.209, 7.068], [1.64, 1.084, 11.563], [7.833, 4.336, 13.309], [2.754, 0.078, 18.466], [0.982, 8.849, 18.895], [0.999, 6.165, 24.443], [0.994, 8.606, 24.505], [9.749, 2.219, 24.082], [2.745, 6.214, 22.484], [4.495, 6.164, 24.441], [2.746, 0.966, 22.5], [2.745, 7.46, 24.073], [0.635, 3.86, 19.09], [0.875, 9.131, 16.891], [9.745, 8.939, 22.691], [6.234, 5.059, 18.865], [6.248, 2.218, 24.082], [4.289, 2.245, 20.352], [6.094, 0.993, 20.361], [1.279, 2.271, 17.883], [6.281, 6.46, 20.367], [6.243, 6.218, 22.484], [3.931, 2.537, 17.684], [0.998, 4.801, 22.966], [2.746, 3.684, 22.685], [7.997, 8.607, 24.506], [0.996, 3.363, 24.501], [1.086, 7.53, 20.481], [9.746, 7.462, 24.075], [3.983, 2.713, 15.008], [4.486, -0.194, 20.855], [6.604, 2.718, 19.564], [9.41, 5.149, 18.874], [4.352, 5.152, 16.65], [9.646, 6.446, 20.39], [4.496, 10.053, 22.982], [1.11, 10.198, 20.756], [9.749, 6.214, 22.488], [2.832, 6.429, 20.306], [7.997, 10.054, 22.985], [6.248, 3.689, 22.687], [7.998, 0.921, 24.459], [2.747, 2.216, 24.083], [0.996, 10.053, 22.983], [9.75, 3.684, 22.683], [8.0, 4.801, 22.964], [1.0, 0.919, 24.459], [4.494, 8.605, 24.503], [9.974, 1.102, 20.408], [4.498, 0.919, 24.458], [9.288, 3.62, 16.741], [4.552, 4.97, 20.88], [7.984, 0.051, 20.78], [1.197, 2.268, 20.454], [6.247, 8.943, 22.695], [8.0, 3.364, 24.497], [6.247, 0.97, 22.5], [6.246, 7.461, 24.073], [0.879, 5.02, 17.401], [8.121, 9.123, 19.098], [9.836, 10.275, 18.951], [4.496, 4.8, 22.966], [2.745, 8.939, 22.692], [7.968, 5.176, 20.913], [9.747, 0.965, 22.502], [2.476, 7.387, 18.351], [7.994, 6.166, 24.437], [7.913, 7.771, 20.603], [2.775, 0.948, 20.436], [6.84, 7.484, 18.325], [4.747, 0.312, 16.415], [4.496, 3.362, 24.499], [7.906, 3.85, 18.393], [9.772, 9.163, 15.891], [4.676, 3.846, 19.222], [5.508, 3.837, 15.706], [2.545, 5.976, 16.94], [6.661, 3.658, 14.186], [4.531, 7.419, 20.297], [6.679, 0.112, 18.542], [1.974, 1.056, 15.692], [0.836, 5.018, 20.773], [3.248, 1.067, 16.978], [10.276, 5.214, 15.645], [9.226, 0.694, 16.49], [6.109, 7.558, 15.505], [7.257, 0.628, 14.614], [7.146, 5.273, 16.585], [7.647, 9.07, 13.062], [1.453, 6.328, 15.292], [2.837, 4.802, 18.968], [9.735, 10.047, 14.136], [10.583, 2.095, 16.356], [9.341, 2.651, 19.341], [9.721, 7.82, 18.764], [6.999, 0.621, 16.564], [7.29, 7.071, 16.585], [2.389, 3.06, 13.932], [0.873, 3.468, 15.119], [7.931, 9.152, 16.835], [6.627, 2.621, 16.902]]}, "run_times": ["melt and quench of 2 cells with the learned potential PET-MAD, 64 runs (170 atoms): 3,435 to 5,877 s each on 4 vCPUs (AMD EPYC, Intel Xeon).", "r²SCAN relaxation, 128 runs (170 atoms): 149 to 1,060 s each on 16 vCPUs (AMD EPYC, Intel Xeon).", "HSE06 single point, 3 runs (170 atoms): 478 to 799 s each on 16 vCPUs (AMD EPYC, Intel Xeon)."]}